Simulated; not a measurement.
{"formula": "AgFeF4", "space_group": "Cmcm", "property": "electronic permittivity and Born charges", "method": {"name": "HSE06 perturbation theory, with the ions held, on the structure from r²SCAN+U (U = 2.5 eV on Fe), in its magnetic order and averaged over that order's domains", "program": "dft", "known_error": "In our tests of HSE06 on 15 magnetic insulators, beside four in which it gave no value or didn't finish, the electronic permittivity was typically 6% from the measured one, and no crystal's mean error was much over 10%, except in two compounds of Eu, whose values were 20 and 51% too high."}, "notes": ["The indices and the reflectance, at normal incidence, hold well below the gap and above the vibrations, and the polarisability is by Clausius and Mossotti's relation. A single permittivity is a mean over directions, and the single index and the reflectance follow from the mean electronic permittivity. The principal indices are listed lowest first, and the birefringence is their spread.", "Tensors have x along a and y in the plane of a and b, and a Born tensor is that of the atom at its site's listed position, with a row for each direction of the field. An element's sites are numbered in the structure's order.", "The structure's stability wasn't tested in HSE06.", "The remaining notes are on the crystal's structure and ground state.", "In our tests on five chlorides and bromides, the gap in r²SCAN with a U was up to 1.5 eV too narrow. We have tested no fluoride, whose gap may be several eV too narrow.", "r²SCAN+U can choose the wrong magnetic order, or give one to a crystal that really has none."], "structure": {"cell": {"a": 3.886, "b": 11.3, "c": 7.513}, "sites": [["Ag", "4c", 0, 0.2771, 0.25], ["Fe", "4a", 0, 0, 0], ["F", "4b", 0, 0.5, 0], ["F", "4c", 0, 0.0492, 0.25], ["F", "8f", 0, 0.1624, 0.5636]], "relaxed_in": "r²SCAN+U (U = 2.5 eV on Fe)", "starting_structure": "a calculated one, made by putting other elements into a structure from the Materials Project or the Crystallography Open Database and relaxing it with the learned potential PET-OMat"}, "values": {"electronic_permittivity": 2.65, "refractive_index": 1.63, "principal_refractive_indices": [1.62, 1.623, 1.643], "birefringence": 0.023, "reflectance_below_the_gap": 0.057, "electronic_polarisability_Å3_per_formula_unit": 7.0, "electronic_permittivity_tensor": [[2.64, 0, 0], [0, 2.7, 0], [0, 0, 2.62]], "born_charges_e": [{"site": "Ag", "mean": 1.39, "tensor": [[1.41, 0, 0], [0, 1.29, 0], [0, 0, 1.46]]}, {"site": "Fe", "mean": 3.65, "tensor": [[3.69, 0, 0], [0, 3.62, -0.09], [0, -0.11, 3.64]]}, {"site": "F1", "mean": -1.29, "tensor": [[-2.48, 0, 0], [0, -0.69, 0.08], [0, 0.08, -0.71]]}, {"site": "F2", "mean": -1.29, "tensor": [[-0.63, 0, 0], [0, -1.0, 0], [0, 0, -2.23]]}, {"site": "F3", "mean": -1.23, "tensor": [[-0.99, 0, 0], [0, -1.61, -0.16], [0, -0.28, -1.08]]}]}, "ground_state": {"method": "r²SCAN+U", "program": "dft", "energy_above_hull_meV_per_atom": 11, "magnetic_order": "antiferromagnetic"}, "run_times": {"this_property": ["HSE06 single point (24 atoms, 16 k-points, spin-polarised): 28 s on 16 vCPUs (AMD EPYC).", "HSE06 DFPT permittivity and Born charges with their ground state (24 atoms, 16 k-points, further k-points of its own for the field's response, spin-polarised): 5.2 min on 32 vCPUs (AMD EPYC).", "Together these used 2.9 vCPU-hours."]}}